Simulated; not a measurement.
{"formula": "Sr3Ta2O7", "space_group": "I4/mmm", "property": "orbital make-up of the electronic states", "method": {"name": "r²SCAN, with Löwdin's projections of the states", "program": "our DFT code", "known_error": "In our tests on 61 crystals, our DFT code and VASP agreed within 0.05 eV on a centre and 1 point on a share nine times in ten, but another choice of orbitals often changes a share by 10 to 60% of itself, and typically moves a centre by 0.1 eV, or by 0.3 for an early metal's d and 0.7 for a metal's p."}, "notes": ["Our DFT code projects the states on free atoms' orbitals, made orthogonal by Löwdin's method, and our own script averages over energy, so counts and shares are approximate.", "A shell's centre is the mean energy of the middle 80% of its filled states, over all its element's atoms, and its marks are the means around their 10% and 90% points. Its count includes its share of the bonds, so a formally empty shell has one too.", "What a shell has below the lowest energy that is counted, as in the 2s bands of N, O and F, is left out, so its count can be short.", "Energies are from the Fermi level, and states are counted down to −12 eV. A shell may have gaps between its marks, so its centre is a mean and needn't be a level. Weight in a distant band can pull a mark far out, and the centre too.", "Densities of states are of both spins, and are converged to about 5%, except beside narrow peaks and in dips. Those at the Fermi level are averaged over about 0.1 eV, so beside a steep edge they take in its tail.", "The rest of the states lies in shells that aren't named, such as most elements' outer s, or in no orbital, as between the atoms. Most metals' empty p shells aren't projected on, so their neighbours' counts and shares take in part of that weight.", "The empty d shell of Sr is projected on for the shares, and not for the counts.", "The d shell of Sr is wide enough to take in part of the neighbours' states, so its weight at the Fermi level can be too high.", "These states are calculated without spin–orbit coupling, which would split Ta 5d."], "values": {"filled_shells": {"Ta 5d": {"electrons_per_atom": 2.8, "centre_eV": -5.94, "lower_mark_eV": -9.0, "upper_mark_eV": -0.2}, "O 2p": {"electrons_per_atom": 5.1, "centre_eV": -6.54, "lower_mark_eV": -8.7, "upper_mark_eV": -5.0}}, "states_at_the_fermi_level_per_eV_per_atom": 0.2, "mean_states_per_eV_per_atom_in_ranges_from_the_fermi_level": {"−1.5 to 0 eV": 0.11, "−0.3 to 0 eV": 0.25, "0 to 0.3 eV": 0.19, "0 to 1.5 eV": 0.39}, "shares_at_the_fermi_level_percent": {"Ta 5d": 77, "O 2p": 12, "Sr 4d": 9, "the rest": 3}, "states_at_the_fermi_level_per_eV_per_atom_of_its_element": {"Sr 4d": 0.069, "Ta 5d": 0.94, "O 2p": 0.041}}, "structure": {"cell": {"a": 4.017, "c": 20.736}, "sites": [["Sr", "2a", 0, 0, 0], ["Sr", "4e", 0, 0, 0.1864], ["Ta", "4e", 0, 0, 0.4025], ["O", "2b", 0, 0, 0.5], ["O", "4e", 0, 0, 0.303], ["O", "8g", 0, 0.5, 0.0969]], "relaxed_in": "r²SCAN", "starting_structure": "a calculated one from the Alexandria database"}, "ground_state": {"method": "r²SCAN", "program": "our DFT code", "energy_above_hull_meV_per_atom": 78, "magnetic_order": "none"}, "notes_on_the_results": {"notes": ["Within 1.5 eV of the Fermi level the density of states, per eV and atom and averaged over about 0.1 eV, is highest (0.63) at the upper end of that range. Unaveraged, it is under 0.002, as in a gap or a very light band, from about −4.53 to −1.28 eV."]}, "run_times": {"this_property": ["Our DFT code, r²SCAN single point with density of states, 2 runs (12 atoms, 9×9×9 k-mesh, 17×17×17 k-mesh for the density of states): 21 to 22 s each on 16 vCPUs (AMD EPYC).", "Of these, the runs added for the analysis of the shells (methods run: r²SCAN) used 5.9 vCPU-minutes.", "Of these, the runs added for the analysis of the Fermi level (methods run: r²SCAN) used 5.6 vCPU-minutes.", "A calculation may also rest on runs that weren't added for it."]}}